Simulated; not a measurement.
{"step": "CH2OH* → CHOH* + H*", "face": "Ir(111)", "about": "Part of a network of reactions for the thermal atomic layer deposition of Ir on itself. The slab was cut from the crystal at rev-vdW-DF2's lattice (a = 3.859 Å), and is 11.1 Å thick, with its lowest 67% of atoms held. In rev-vdW-DF2's tests of this slab with Cl, CO and an adatom, a finer k-mesh than the energies' moved an energy of adsorption by up to 0.02 eV (1.0%), a wider cell (where the site was the same) by 0.05 eV (2.3%), and more held layers by 0.06 eV (2.9%), where the percentages are of those energies' mean size.", "method": "Plane-wave PAW DFT in our DFT code. rev-vdW-DF2 made the structures and vibrations, from starts that learned potentials proposed, and r²SCAN+rVV10, optB88-vdW and RPBE are single points on those structures. optB88-vdW is close kin to rev-vdW-DF2, so their agreement shows little, and RPBE has no dispersion, so it binds large fragments too weakly. A star marks what is adsorbed. Each fragment is alone in its cell on a clean face, where a film that grows is crowded and rough. Energies are electronic, with no zero-point energy unless they say so. The slab is Ir96, with its lowest 64 atoms held, in a cell of 1.03 nm² by 27.5 Å, with a dipole correction. Its k-mesh is 2×2 shifted for structures and 3×3 shifted for energies, which are extrapolated from a Gaussian smearing of 0.2 eV. Each energy had a search for lower electronic states. rev-vdW-DF2's also tested for a magnet, and the other methods have spin only where it found one. Wavenumbers are with the slab held still, so by the reduced mass the stretch of a bond to one of its atoms is too low, by up to about half where that atom is much the lighter. Reactants and products are each at their lowest found, and apart, from runs that aren't among those timed here. Atoms count as bonded within 1.22 times the sum of their covalent radii plus 0.1 Å, and hollows of different stacking aren't told apart.", "search": "The learned potential PET-MAD began 18 scans and 40 guesses with the bonds half made, and refined the lowest, which it also tried at 24 other places. DFT tried 2 of the lowest paths, and a lower one may exist. Moves between sites and conformers are taken to be faster than the step. One calculator jumped between all these structures, which is the likely cause of any warning on its trajectory's energy.", "known_errors": ["Against 15 barriers of small molecules on Ru, Rh, Ir and NiAl, derived from measurements (three are those of functionals that match molecular beams, one of them RPBE), the mean absolute error was 0.41 eV (46% of the mean size) in rev-vdW-DF2, 0.50 (55%) in r²SCAN+rVV10, 0.35 (39%) in optB88-vdW and 0.16 (18%) in RPBE. On average rev-vdW-DF2 put the 7 from the gas 0.56 eV (77%) too low, the 5 splittings on the surface 0.29 eV (31%) too low and the 3 recombinations 0.28 eV (22%) too high. In rev-vdW-DF2, 29 differences between them of over 0.2 eV (0.87 on average) were 58% off, and 86% had the right sign. So rev-vdW-DF2 missed our pass mark (0.2 eV and 25%, with differences under 50% off and 85% right in sign). RPBE met it. Trends between faces are barely tested. No measured case had a halogen, a precursor or a large ligand, or was on Mo or a silicide.", "A random 162 steps were searched again on PET-MAD alone, about three times as hard and from another seed. In rev-vdW-DF2 its top was over 0.1 eV lower (about 14% of a typical barrier) in 24, and that much higher in 11. Only 10 of the lower ones were converged saddles that lead to the products, and those were at most 0.5 eV lower.", "As a test of the program alone, VASP made r²SCAN+rVV10 single points on the same structures for 1099 steps of smaller fragments without spin. Its barriers differed from our DFT code's by a mean 0.004 eV (0.6% of their mean size), and by at most 0.03."], "outcome": "The top is a saddle that was converged on DFT's forces, with a negative curvature along its mode. DFT relaxations from its two sides gave the structures before and after it. Those could stop at 0.05 eV/Å, so either may be a shelf and no true minimum.", "top_above_the_reactants_eV": {"rev-vdW-DF2": 0.43, "r²SCAN+rVV10": 0.36, "optB88-vdW": 0.54, "RPBE": 0.51, "range": "0.18 eV, 39% of their mean size (0.18 eV without RPBE)"}, "reaction_energy_eV": {"rev-vdW-DF2": -0.31, "r²SCAN+rVV10": -0.33, "optB88-vdW": -0.29, "RPBE": -0.43, "range": "0.14 eV, 41% of their mean size (0.04 eV without RPBE)", "signs": "agree"}, "rates": {"about": "By transition-state theory, at kT/h over the highest in free energy of the top and the two sides, with no tunnelling, diffusion or count of equivalent paths. Where two fragments meet, a constant is per site, and is to be multiplied by both coverages. The adsorbate's atoms vibrate harmonically on a rigid slab, with imaginary modes and those under 50 cm⁻¹ raised to that, which understates the entropy of what is loosely bound.", "°C": [200, 300, 400], "forward": {"rev-vdW-DF2_zero_point_change_to_the_top_eV": -0.14, "rev-vdW-DF2_prefactor_over_the_top_at_300_°C_per_s": "4.0e+12", "log10_rate_constant_per_s": {"rev-vdW-DF2": [9.5, 10.1, 10.5], "r²SCAN+rVV10": [10.2, 10.7, 11.0], "optB88-vdW": [8.3, 9.1, 9.6], "RPBE": [8.6, 9.3, 9.9], "range": [1.9, 1.6, 1.4], "range_without_RPBE": [1.9, 1.6, 1.4]}}, "backward": {"rev-vdW-DF2_zero_point_change_to_the_top_eV": -0.01, "rev-vdW-DF2_prefactor_over_the_top_at_300_°C_per_s": "5.2e+11", "log10_rate_constant_per_s": {"rev-vdW-DF2": [4.0, 5.3, 6.3], "r²SCAN+rVV10": [4.5, 5.8, 6.7], "optB88-vdW": [3.0, 4.5, 5.6], "RPBE": [1.8, 3.5, 4.7], "range": [2.7, 2.3, 2.0], "range_without_RPBE": [1.5, 1.3, 1.1]}}}, "in_rev-vdW-DF2": {"apart": {"CH2OH*": "C to 1 Ir; O to 1 Ir", "CHOH*": "C to 1 Ir", "H*": "H to 1 Ir"}, "along_the_path": {"before": {"eV_against_the_top_on_the_structures_mesh": -0.38, "parting_C1–H3_Å": 1.1, "bonded": "C to 1 Ir; O to 1 Ir"}, "top": {"eV_against_the_top_on_the_structures_mesh": 0.0, "parting_C1–H3_Å": 1.4, "bonded": "C to 2 Ir; H to 1 Ir; O to 1 Ir"}, "after": {"eV_against_the_top_on_the_structures_mesh": -0.55, "parting_C1–H3_Å": 2.8, "bonded": "C to 2 Ir; H to 2 Ir; O to 1 Ir"}}, "at_the_top": {"bonds_to_the_slab_Å": {"C1–Ir(s)": [2.07, 2.19], "H3–Ir(s)": [1.68], "O4–Ir(s)": [2.3]}, "own_bonds_Å": {"C1–H2": 1.1, "C1–H3": 1.4, "C1–O4": 1.46, "O4–H5": 0.98}, "bader_charge_e": -0.12, "bader_charges_e": {"C1": 0.18, "H2": 0.09, "H3": 0.03, "O4": -0.99, "H5": 0.57}, "work_function_eV": {"clean": 5.75, "with_it": 5.05}, "d_band_centre_of_the_bonded_atoms_when_clean_eV": -2.13, "largest_move_of_a_slab_atom_Å": 0.13, "wavenumbers_cm-1": "567i 175 202 327 375 579 587 699 826 1036 1133 1225 1902 2964 3507", "structure_Å": "C1 0.00 0.00 1.72; H2 -0.47 -0.52 2.57; H3 -0.93 1.05 1.81; O4 1.18 0.73 2.17; H5 1.84 0.06 2.47; Ir(s) 0.38 -1.22 0.10; Ir(s) -0.99 1.14 0.13; Ir(s) 1.83 1.17 0.01"}}, "run_times": ["a search for a fragment's poses with the learned potential PET-MAD (101 atoms): 215 s on 16 vCPUs (AMD EPYC).", "a search for a step's saddles with the learned potential PET-MAD (101 atoms): 843 s on 16 vCPUs (AMD EPYC).", "rev-vdW-DF2 search for a saddle and its ends in our DFT code, with the learned potential PET-MAD choosing the steps (101 atoms): 936 s on 16 vCPUs (AMD EPYC).", "rev-vdW-DF2 relaxation of a slab in our DFT code (96 atoms): 58 s on 16 vCPUs (AMD EPYC).", "rev-vdW-DF2 single point on a slab in our DFT code, with a search for lower electronic states, 3 runs (96 to 101 atoms): 30 to 457 s each on 16 vCPUs (AMD EPYC).", "r²SCAN+rVV10 single point on a slab in our DFT code, with a search for lower electronic states, 2 runs (96 to 101 atoms): 206 to 215 s each on 16 vCPUs (AMD EPYC).", "optB88-vdW single point on a slab in our DFT code, with a search for lower electronic states, 2 runs (96 to 101 atoms): 52 to 68 s each on 16 vCPUs (AMD EPYC).", "RPBE single point on a slab in our DFT code, with a search for lower electronic states, 2 runs (96 to 101 atoms): 39 to 67 s each on 16 vCPUs (AMD EPYC).", "rev-vdW-DF2 force constants of an adsorbate by finite differences in our DFT code (101 atoms): 768 s on 16 vCPUs (AMD EPYC)."]}